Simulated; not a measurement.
{"film": "amorphous Sn–Zn oxide (Sn:Zn = 1:1)", "atoms_in_a_cell": {"Sn": 31, "Zn": 31, "O": 93}, "method": "Plane-wave PAW calculations in our DFT code, on periodic amorphous cells of 52 to 72 metal atoms, which a learned potential quenched and r²SCAN relaxed. The other methods are single points there, and the nuclei are at rest. DD-PBE0 has 1/ε∞ of exact exchange, and HISS is a double range-separated hybrid. DD-RSH-CAM has Thomas and Fermi's range here, counting any filled outer d shells, which isn't fitted to ε(q) as the published method's is. In the gaps that share is 0.263 and that range 1.29 Å⁻¹, while for ε∞ DD-PBE0's share is 1.11 over r²SCAN's ε∞ of the cell. The structures are from the one k-point (¼, ¼, ¼), and the levels and masses from a 2×2×2 mesh that includes Γ. Permittivities are by perturbation theory, with the field on a shifted 2×2×2 mesh in r²SCAN, and at that one k-point in DD-PBE0, which lowered a hybrid's ε∞ by 1% in a cell of InGaZnO₄. The middle of the smooth cutoff is at 540 eV, or 510 in the hybrids and 570 in TASK, and the ageing's trials were at 330.", "film's_making": "The film is modelled by 6 cubic and periodic cells of 155 atoms, with no surface and no hydrogen of their own. They're fully oxidised (Sn at +4, Zn at +2), so no cation dopes them, and they have no carriers. A learned potential cooled each from a melt, at 30 K/ps from 1,900 to 700 K, at no pressure. Its cations began mixed at random, and cells so small can't show whether they would separate. r²SCAN relaxed the cells to zero pressure, though a cube keeps a shear stress, mostly of 1 to 2 GPa, and aged them: it put a vacancy (neutral, and +2) or a proton at each O, or a hydride beside each metal atom, relaxed, undid that and relaxed again, and kept forms that were over 0.04 eV lower with no O–O or metal–metal bond. A wider search can still find lower ones. A sputtered or ALD film isn't made so, and its structure may differ.", "definitions": "The gap is from the highest filled level to the lowest empty one. The former is a localised tail state, so it isn't a Tauc gap. An edge's zero is the electrostatic potential within 0.5 Å of the O nuclei, less the free atom's, as a mean. It depends on the PAW datasets, so only changes between films in one method mean anything. Those aren't band offsets, since the zero moves with O's neighbours, as a core level does. The mass is the mean of three at the conduction band's minimum, with no carriers. The ions' part is harmonic and at fixed strain, and one soft mode can raise it greatly, so a film's is its cells' median. A metal atom is bonded to each O within 2.6 Å for Sn and 2.5 Å for Zn. The number of atoms that a state is spread over is the inverse of the sum of their shares' squares. Bragg strength is the mean of the three largest |⟨exp(ik·r)⟩|², and crystal-like atoms are counted by Steinhardt's q₆, each for the more ordered of the cations and the anions. A cell that passed 0.35 or 25% was dropped.", "known_errors": "The following tests are of the same methods in amorphous In–Ga–Zn oxides, and not in this film. In one cell of InGaZnO₄, Γ alone gave gaps within 0.05 eV (1.1%) of this mesh's in r²SCAN, TASK, HSE06, PBE0, DD-RSH-CAM and G₀W₀, and finer meshes raised r²SCAN's ε∞ by 0.4%. G₀W₀'s gap there, at Γ, was 21% wider from HSE06 than from r²SCAN. Before any ageing, eight cells of InGaZnO₄ that were three times as large had mean gaps at Γ 11 ± 4% narrower in r²SCAN and 7 ± 2% in HSE06 than eight of 168 atoms (with standard errors). So the gap isn't converged in size, probably since a larger cell holds a deeper tail state. In r²SCAN those cells were 1.3 ± 0.8% denser, and their mean bonds 0.1 to 0.2% longer. For ten cells drawn at random across the films, r²SCAN in VASP (at 600 eV, with its own PAW datasets) gave gaps at Γ 1.2 to 2.7% narrower than our DFT code's, and pressures of 0.8 to 1.1 GPa, which our DFT code's stiffnesses turn into 0.8 to 1.2% more volume. With harder datasets, at 750 eV and Γ alone, one of them had −0.6 GPa.", "lab_check": "Measured amorphous oxides with Sn, Si or Mg were compared with the nearest of our films, or with a mean of two. Films with W, Al, Hf or any other added cation weren't checked, nor were any masses, edges or permittivities. Four densities, of In–Si and In–Sn oxides, were 7.2% off in r²SCAN (root mean square), and their changes by 60% of the measured ones, which misses our bars of 5 and 50%. In–Si's three were 5 to 9% too high and In–Sn's 4% too low, but they were measured in different ways. With no bar set, ours were 16 and 21% denser than an ALD Sn–Zn oxide and SnO₂ from solution. The peaks of nine In–O, Sn–O and Zn–O bond lengths were 0.8% off (root mean square), within our bar of 2%. Against six measured gaps of oxides with Sn or Mg, HSE06's were 17 to 45% too narrow (31% on average), which misses our bar of 15%, r²SCAN's 63% and TASK's 36%, while DD-RSH-CAM's were on average 18% too wide. HISS's and DD-PBE0's were 12 and 15% off, either way (root mean squares). No method gave the changes from film to film better than guessing none, though the papers' ways of reading a gap differ by about as much as their films do. A measured gap is an extrapolated onset, which leaves out the tail states that set these.", "cell": 4, "structure_in_r²SCAN": {"cube's_side_Å": 12.4206, "positions_Å": ["Sn 8.375 3.875 8.177", "Sn 9.207 10.426 5.332", "Sn 2.005 8.697 11.155", "Sn 2.817 10.152 5.177", "Sn 2.662 0.719 8.164", "Sn 4.840 10.614 10.005", "Sn 8.910 4.163 5.022", "Sn 7.729 7.317 6.285", "Sn 2.691 5.554 0.297", "Sn 5.053 4.924 7.336", "Sn 11.235 2.846 6.921", "Sn 4.974 11.695 3.417", "Sn 5.451 4.615 1.381", "Sn 8.361 5.067 11.844", "Sn 9.874 5.645 2.515", "Sn 4.591 1.168 11.210", "Sn 12.414 3.680 1.944", "Sn 12.405 5.545 5.221", "Sn 10.551 8.466 3.339", "Sn 6.092 1.517 8.372", "Sn 11.479 5.191 9.765", "Sn 1.633 2.741 11.319", "Sn 0.293 10.734 3.349", "Sn 2.413 3.675 6.109", "Sn 5.799 10.791 6.468", "Sn 2.878 5.586 9.428", "Sn 9.731 11.113 11.249", "Sn 3.215 2.157 2.192", "Sn 11.393 11.589 8.009", "Sn 12.260 0.513 1.229", "Sn 2.825 8.378 2.427", "Zn 10.410 7.762 7.357", "Zn 9.328 2.708 1.727", "Zn 8.590 11.664 2.246", "Zn 9.264 0.737 9.102", "Zn 0.648 12.024 10.532", "Zn 5.937 7.839 12.324", "Zn 5.716 3.510 4.159", "Zn 7.915 9.809 8.547", "Zn 1.103 7.327 7.928", "Zn 4.889 7.559 5.046", "Zn 8.567 8.574 0.398", "Zn 6.466 1.225 1.863", "Zn 5.873 4.347 10.336", "Zn 11.393 6.885 0.210", "Zn 8.028 1.550 11.925", "Zn 7.090 6.663 2.921", "Zn 10.502 0.599 4.638", "Zn 4.244 1.358 5.471", "Zn 12.305 9.951 0.345", "Zn 7.413 1.025 5.115", "Zn 10.825 2.342 11.434", "Zn 2.022 10.117 8.478", "Zn 6.489 11.122 0.133", "Zn 12.352 9.108 6.130", "Zn 1.148 1.165 4.860", "Zn 8.948 7.400 10.027", "Zn 4.441 8.247 7.992", "Zn 11.500 8.847 9.912", "Zn 2.828 11.209 0.611", "Zn 2.567 5.538 3.412", "Zn 6.948 9.372 3.211", "O 3.776 7.130 3.613", "O 10.418 4.016 8.525", "O 3.207 4.197 7.902", "O 11.011 1.189 8.238", "O 10.730 4.596 5.720", "O 2.071 5.538 5.326", "O 11.353 5.239 1.266", "O 8.222 5.253 1.430", "O 3.264 2.061 0.097", "O 1.701 9.509 6.667", "O 3.361 4.327 1.916", "O 2.965 4.276 10.981", "O 7.758 7.067 11.595", "O 8.462 10.662 0.395", "O 10.762 7.018 9.104", "O 1.536 9.094 3.858", "O 4.090 11.739 5.501", "O 11.149 11.501 0.282", "O 6.459 4.161 12.160", "O 8.960 9.767 3.368", "O 8.764 12.242 4.299", "O 4.417 9.191 6.144", "O 1.186 4.131 0.377", "O 5.654 1.056 4.146", "O 4.454 4.025 5.593", "O 8.191 5.348 6.657", "O 5.269 2.708 2.169", "O 8.315 7.901 8.177", "O 2.539 6.780 11.130", "O 3.704 0.193 2.149", "O 1.441 10.594 11.521", "O 10.318 11.773 6.331", "O 3.013 9.144 0.616", "O 10.277 5.772 11.309", "O 11.315 9.857 4.680", "O 1.424 11.661 4.719", "O 6.337 10.684 4.511", "O 11.210 2.264 1.101", "O 11.484 12.337 3.040", "O 9.623 0.773 11.083", "O 8.739 11.266 9.419", "O 4.950 5.622 9.274", "O 0.958 11.948 8.454", "O 12.218 3.403 10.541", "O 1.174 11.437 1.643", "O 6.898 8.199 1.670", "O 6.283 0.829 12.286", "O 1.162 1.940 2.153", "O 9.174 2.745 6.578", "O 9.486 8.253 5.628", "O 3.564 9.087 9.853", "O 6.671 0.228 6.841", "O 3.012 6.982 7.985", "O 11.253 9.588 7.734", "O 9.109 3.198 12.103", "O 6.421 3.498 7.589", "O 7.934 2.047 9.039", "O 4.332 1.561 7.390", "O 5.686 6.759 6.751", "O 5.831 9.809 8.354", "O 5.679 0.030 9.718", "O 11.876 9.351 2.152", "O 0.961 8.734 9.357", "O 8.369 1.106 1.601", "O 0.082 8.208 11.875", "O 8.604 5.948 4.059", "O 2.826 2.263 4.316", "O 12.234 7.148 6.476", "O 3.862 9.988 3.336", "O 5.267 2.565 9.964", "O 7.711 9.999 6.577", "O 0.500 1.096 11.776", "O 4.674 6.251 0.442", "O 9.883 7.556 1.611", "O 10.024 3.718 3.209", "O 5.982 9.646 11.416", "O 11.392 11.132 9.984", "O 1.829 1.744 6.688", "O 0.682 4.449 3.591", "O 11.308 6.661 3.767", "O 0.487 4.022 6.717", "O 3.538 11.364 8.431", "O 7.491 2.904 4.491", "O 4.037 11.694 11.604", "O 0.859 5.705 9.151", "O 6.438 11.500 2.040", "O 7.838 4.873 9.835", "O 9.818 9.037 11.042", "O 5.881 5.208 3.175", "O 6.772 7.851 4.589", "O 1.883 6.690 1.751", "O 2.623 1.445 10.020", "O 11.773 1.796 5.284"], "greatest_shear_stress_from_being_held_cubic_GPa": 2.4}, "network_in_r²SCAN": {"percent_of_atoms_by_their_number_of_bonds": {"Sn": {"5": 26, "6": 74}, "Zn": {"4": 52, "5": 45, "6": 3}, "O": {"3": 60, "4": 38, "5": 2}}, "bonds'_quartiles_Å": {"Sn–O": [2.024, 2.066, 2.107], "Zn–O": [1.952, 2.022, 2.111]}, "percent_of_linked_polyhedra_that_share": {"a corner": 74, "an edge": 25, "a face": 0}, "radius_of_a_cell's_widest_void_to_the_nuclei_Å": 2.4, "Bragg_strength": 0.17, "percent_of_crystal-like_atoms": 2, "mean_Bader_charges_e": {"Sn": 2.54, "Zn": 1.33, "O": -1.29}}, "edge_states_in_HSE06": {"highest_filled": {"atoms_that_it_is_spread_over": 18, "percent_on": {"Sn": 1, "Zn": 17, "O": 82}}, "lowest_empty": {"atoms_that_it_is_spread_over": 137, "percent_on": {"Sn": 29, "Zn": 18, "O": 53}}}, "warnings_on_these_values": ["permittivities: soft_polar_mode", "DD-PBE0's ε∞: coarse_field_mesh"], "values": {"gap, in eV": {"r²SCAN": 1.23, "TASK": 2.06, "HSE06": 2.33, "HISS": 3.25, "DD-PBE0": 3.16, "DD-RSH-CAM": 4.03}, "valence edge against a reference at the O atoms, in eV": {"r²SCAN": -10.06, "TASK": -10.54, "HSE06": -10.9, "HISS": -11.9, "DD-PBE0": -11.41, "DD-RSH-CAM": -12.28}, "conduction edge against a reference at the O atoms, in eV": {"r²SCAN": -8.83, "TASK": -8.48, "HSE06": -8.57, "HISS": -8.65, "DD-PBE0": -8.25, "DD-RSH-CAM": -8.25}, "electron's effective mass, in m₀": {"r²SCAN": 0.23, "TASK": 0.281, "HSE06": 0.25}, "optical permittivity ε∞": {"r²SCAN": 4.27, "DD-PBE0": 3.82}, "ions' part of the static permittivity": {"r²SCAN": 9.7}, "density, in g/cm³": {"r²SCAN": 6.23}, "mean Sn–O bond, in Å": {"r²SCAN": 2.075}, "mean Zn–O bond, in Å": {"r²SCAN": 2.052}, "mean number of bonds of Sn": {"r²SCAN": 5.74}, "mean number of bonds of Zn": {"r²SCAN": 4.52}, "mean number of bonds of O": {"r²SCAN": 3.42}}, "ageing_in_r²SCAN": {"trials": 564, "distinct_lower_forms_found,_summed_over_their_rounds": 6, "lower_forms_taken": 1, "each_cell's_fall_in_energy_eV": [0.27], "like_trials_afterwards_at_random_sites": 24, "falls_of_over_0.04_eV_in_those": []}, "note_on_the_runs": "A run of the ageing, or of its test, holds up to about 50 relaxations, of which only the longest gives the steps and atoms below. A figure in a warning there is one run's.", "run_times": ["anneals by molecular dynamics, and relaxations with a learned potential, and not DFT, 3 runs (155 atoms): 110 to 900 s each on one shared H100.", "r²SCAN relaxation of the atoms and the volume, in our DFT code, 2 runs (155 atoms): 149 to 151 s each on 16 vCPUs (Intel Xeon).", "rough r²SCAN relaxations that age the cell, in our DFT code, 189 runs (154 to 156 atoms): 93 to 1,466 s each on 8 vCPUs (AMD EPYC, Intel Xeon).", "r²SCAN relaxations of the ageing's lower forms, in our DFT code (155 atoms): 494 s on 16 vCPUs (Intel Xeon).", "permittivities by perturbation theory, in r²SCAN and then DD-PBE0, in our DFT code (155 atoms): 84 s on one H100.", "single points in r²SCAN, TASK, HSE06, HISS, DD-PBE0, DD-RSH-CAM, with the search for lower states, in our DFT code (155 atoms): 158 s on one H100.", "effective masses by perturbation theory, in r²SCAN, TASK and HSE06, in our DFT code (155 atoms): 22 s on one H100.", "r²SCAN relaxations that test the cell's ageing, in our DFT code (154 atoms): 1,211 s on 16 vCPUs (AMD EPYC)."]}